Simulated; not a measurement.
{"formula": "PbTe", "space_group": "Fm-3m", "property": "sound speeds, the Debye temperature, and rough estimates of the thermal conductivity", "method": {"name": "Christoffel's equation for sound, starting from the crystal as relaxed in r²SCAN", "program": "dft", "run_in": "r²SCAN", "by_quantity": ["Debye temperature, longitudinal speed of sound, transverse speed of sound: r²SCAN, from the elastic constants"], "in_general": "The elastic constants, from strained cells in the ground state's own method, give the speeds and the Debye temperature. Cahill's model gives the conductivity of a glass, and Slack's formula a rough one for the crystal, with no scattering calculated and the anharmonicity guessed from Poisson's ratio. In our test on 51 measured crystals, with r²SCAN's elastic constants, Slack's was typically off by a factor of 2.6, either way. The ground state's own program gives the stresses. Our own scripts fit the elastic constants to them, and apply the published formulas."}, "structure": {"cell": {"a": 6.536}, "sites": [["Pb", "4a", 0, 0, 0], ["Te", "4b", 0.5, 0.5, 0.5]], "relaxed_in": "r²SCAN", "starting_structure": "a measured one from the Crystallography Open Database"}, "values": {"longitudinal_sound_speed_of_a_polycrystal_in_km/s": 3.11, "shear_sound_speed_of_a_polycrystal_in_km/s": 1.82, "Debye_mean_of_the_sound_speeds_in_km/s": 1.93, "highest_sound_speed_in_any_direction_in_km/s": 3.79, "lowest_sound_speed_in_any_direction_in_km/s": 1.39, "acoustic_impedance_of_a_polycrystal_in_MRayl": 24.8, "Debye_temperature_from_the_elastic_constants_in_K": 176, "least_lattice_thermal_conductivity_at_300_K_by_Cahill's_model_in_W/(m_K)": 0.34, "lattice_thermal_conductivity_at_300_K_by_Slack's_formula_in_W/(m_K)": 9.4}, "notes_on_the_results": {"notes": ["Sound, from the elastic constants by the DFT code's r²SCAN: in a polycrystal 3.11 km/s lengthwise and 1.82 in shear, from a bulk modulus of 42.1 GPa, a shear modulus of 26.3 GPa and a density of 7.96 g/cm³. Its acoustic impedance is 24.8 MRayl.", "The three waves' speeds in km/s are 3.79, 1.39 and 1.39 along a. Over all directions they range from 1.39 to 3.79.", "Debye temperature: 176 K, from a mean speed of 1.93 km/s, which is over the single crystal's directions and weights the slowest waves most.", "Cahill's model gives 0.34 W/(m K) at 300 K for the conductivity that its lattice would have as a glass, which is roughly the least that it could have.", "Slack's formula gives 9.4 W/(m K) at 300 K, for 2 atoms in the primitive cell and a Grüneisen parameter of 1.46, which is only guessed from Poisson's ratio, 0.24. No scattering of phonons was calculated."]}, "run_times": {"this_calculation": ["r²SCAN relaxation in a fixed cell for the elastic constants, 2 runs (2 atoms, 7×7×7 k-mesh, 1 step): 4 to 5 s each on 4 vCPUs (Intel Xeon)."]}}